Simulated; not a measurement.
{"material": "Pd₅B₂ on c-BN(110)", "family": "contacts to nitride semiconductors", "design": {"semiconductor": "c-BN", "face": "(110)", "contact": "Pd5B2"}, "name": "Pd₅B₂ on c-BN(110)", "semiconductor": "c-BN", "semiconductor_face": "(110)", "contact": "Pd5B2", "contact_structure": "relaxed from COD 1525620", "contact_space_group": "C2/c", "spin": "none, so any magnetic order is left out", "terminating_element": null, "segregated_element": null, "method": "Periodic cells of alternating semiconductor and contact, each with two interfaces and its own orientation of the contact, which takes the strain. The learned potential PET-MAD chose each cell's endings and arrangement. Our DFT code then relaxed all but the semiconductor's middle in r²SCAN (PAW, 480 eV). A barrier joins r²SCAN's Fermi level to the bulk's HSE06 band edges through the electrostatic potential in that middle, with spin–orbit coupling in the valence edge. It and the interface energy are means of the cell's two interfaces. The interface energy is against the bulk semiconductor and the strained contact, whose strain energy is the learned potential's, at the chemical potentials given, which are in the middle of any range that is left free, and against the pure element for any added atoms. That with no reservoir has each cell at the potentials that favour it least, of those that the two crystals allow. A relaxation has settled once its forces are under 0.12 eV/Å and the next step promises under 0.03 eV, or once they are under 0.35 eV/Å and two steps have gained under 0.03 eV.", "check_against_measurements": {"summary": "This method failed its comparison with measurements on such contacts. Against published electron barriers of 13 contacts on GaN and AlN, it was 1.16 eV off (root mean square), though studies of n-type and p-type layers differ by more than that among themselves. Within one study, the difference between two contacts was 1.00 eV off, which is worse than the 0.42 eV of predicting none. AlGaN₂, BN, most compounds and interface energies are unchecked. That comparison came before the search was made to favour stoichiometric faces, and a rerun of most of its cases was still worse than predicting none. The calculated gaps of GaN and AlN are 3.15 and 5.61 eV, against a measured 3.43 (Liu et al., MRS Proceedings) and 6.02 (Physical Review B 82, 075208, 2010). So these values are this method's, and aren't known to be a real contact's.", "properties": {}}, "notes": ["every interface is clean and at 0 K; the search lets the outer 3 to 4 Å of each crystal mix, which for a reactive metal can take up most or all of the contact, as that may be only 11 Å thick", "the search is short and can miss the lowest arrangement, and the barriers have no image lowering or band bending", "the k-mesh is shifted to leave out the zone's centre, so states at a band's very edge aren't sampled; a negative barrier means that the Fermi level lies in the band, and its size is rough", "VASP supplied the band edges' small steps from the k-mesh to the true extrema, and the spin–orbit shift", "in choosing the cells, any more or less N than a stoichiometric face has was priced at whichever end of the semiconductor's range of chemical potentials favours it least"], "electron_barrier_eV": 2.5, "hole_barrier_eV": 3.28, "hse06_band_gap_eV": 5.78, "interface_energy_J_per_m2": 3.74, "interface_energy_with_no_reservoir_J_per_m2": 3.85, "values_are": "means over the cells", "cells_without_a_result": 0, "barrier_standard_error_eV": 0.19, "barrier_standard_error_is": "from the 0.27 eV by which such a contact's cells usually scatter", "chemical_potentials_against_the_elements_eV": {"B": -0.47, "N": -2.17, "Pd": -0.19}, "cells": [{"contact_face": "(100)", "contact_strains_percent": [2.9, -1.2], "area_angstrom2": 55.4, "formula": "B112N96Pd44", "electron_barrier_eV": 2.64, "hole_barrier_eV": 3.14, "interface_energy_J_per_m2": 3.78, "k_mesh": [6, 4, 1], "largest_force_eV_per_angstrom": 0.27, "relaxation_settled": true, "thickest_mixed_layer_angstrom": 0.0, "contact_atoms": 60, "contact_atoms_over_3.6_angstrom_from_the_semiconductors": 42, "structure_from_the_learned_potential": {"lattice_angstrom": [[5.11, 0.0, 0.0], [0.0, 10.84, 0.0], [-1.344, 3.912, 35.741]], "species": ["Pd", "Pd", "Pd", "Pd", "B", "B", "B", "B", "Pd", "Pd", "Pd", "Pd", "Pd", "Pd", "Pd", "Pd", "N", "N", "N", "N", "N", "N", "B", "B", "B", "B", "B", "B", "N", "N", "N", "B", "B", "B", "N", "N", "B", "B", "B", "N", "N", "N", "N", "N", "N", "N", "B", "B", "B", "B", "B", "B", "B", "B", "N", "B", "B", "B", "N", "B", "N", "N", "N", "N", "B", "B", "N", "N", "N", "B", "B", "N", "N", "B", "N", "B", "N", "N", "N", "N", "N", "N", "B", "B", "B", "B", "B", "B", "N", "N", "N", "N", "N", "N", "B", "B", "B", "B", "B", "B", "N", "N", "N", "N", "N", "N", "B", "B", "B", "B", "B", "B", "N", "N", "N", "N", "N", "N", "B", "B", "B", "B", "B", "B", "N", "N", "N", "N", "N", "N", "B", "B", "B", "B", "B", "B", "N", "N", "N", "N", "N", "N", "B", "B", "B", "B", "B", "B", "N", "N", "B", "N", "B", "N", "B", "B", "N", "B", "N", "B", "N", "B", "B", "N", "B", "B", "N", "N", "N", "B", "N", "B", "B", "B", "B", "B", "B", "B", "N", "N", "N", "N", "N", "N", "B", "B", "B", "N", "N", "N", "N", "N", "N", "B", "B", "B", "B", "B", "B", "B", "B", "B", "N", "N", "N", "N", "N", "N", "Pd", "Pd", "Pd", "Pd", "Pd", "Pd", "Pd", "Pd", "B", "B", "B", "B", "Pd", "Pd", "Pd", "Pd", "Pd", "Pd", "Pd", "Pd", "B", "B", "B", "B", "Pd", "Pd", "Pd", "Pd", "Pd", "Pd", "Pd", "Pd", "Pd", "Pd", "Pd", "Pd", "B", "B", "B", "B", "Pd", "Pd", "Pd", "Pd"], "cartesian_positions_angstrom": [[4.855, 4.958, -14.271], [0.521, 2.257, -14.268], [4.924, 10.411, -14.22], [0.507, 7.7, -14.129], [4.055, 6.57, -13.146], [1.2, 3.894, -13.093], [4.243, 1.2, -12.967], [1.202, 9.305, -12.879], [3.147, 3.089, -12.774], [2.252, 0.362, -12.732], [2.113, 5.771, -12.734], [3.255, 8.457, -12.666], [0.462, 2.518, -11.66], [4.72, 5.279, -11.625], [4.895, 10.567, -11.609], [0.757, 7.944, -11.366], [2.551, 6.27, -9.563], [0.014, 6.285, -9.571], [5.095, 9.89, -9.538], [2.556, 9.864, -9.556], [2.561, 2.625, -9.557], [0.003, 2.617, -9.54], [1.278, 9.128, -9.467], [3.828, 5.569, -9.421], [3.815, 9.197, -9.346], [1.29, 5.584, -9.354], [1.293, 1.936, -9.355], [3.821, 1.948, -9.334], [3.828, 4.491, -8.335], [3.823, 8.098, -8.32], [1.285, 4.48, -8.333], [2.56, 3.597, -8.324], [2.548, 7.219, -8.317], [2.551, -0.029, -8.32], [1.282, 0.858, -8.319], [3.827, 0.864, -8.306], [5.109, 3.62, -8.318], [5.11, 7.243, -8.298], [0.001, -0.002, -8.294], [1.276, 8.102, -8.304], [5.109, 6.316, -7.022], [2.548, 9.926, -7.017], [2.556, 6.317, -7.027], [5.105, 2.699, -7.025], [5.106, 9.926, -7.015], [2.554, 2.704, -7.021], [1.276, 9.033, -6.998], [3.828, 5.416, -7.001], [3.825, 9.04, -6.987], [1.286, 5.42, -6.999], [1.283, 1.801, -6.992], [3.822, 1.805, -6.986], [2.556, 7.218, -5.742], [-0.003, 0.005, -5.735], [1.276, 8.123, -5.746], [2.553, -0.008, -5.737], [2.559, 3.606, -5.74], [-0.002, 7.226, -5.734], [3.83, 8.124, -5.747], [-0.005, 3.617, -5.737], [1.282, 4.512, -5.751], [3.822, 0.903, -5.747], [3.825, 4.514, -5.751], [1.282, 0.901, -5.746], [1.276, 9.041, -4.463], [1.279, 5.417, -4.46], [-0.001, 6.32, -4.472], [5.107, 9.937, -4.469], [2.556, 6.323, -4.47], [3.831, 1.808, -4.462], [3.833, 5.415, -4.464], [2.556, 2.714, -4.468], [-0.001, 2.711, -4.471], [1.281, 1.81, -4.462], [2.553, 9.937, -4.468], [3.831, 9.04, -4.463], [3.832, 4.517, -3.194], [3.832, 8.13, -3.194], [3.832, 0.903, -3.194], [1.278, 4.517, -3.194], [1.278, 8.13, -3.194], [1.278, 0.903, -3.194], [0.0, 7.227, -3.194], [0.0, 0.0, -3.194], [0.0, 3.613, -3.194], [2.555, 7.227, -3.194], [2.555, 0.0, -3.194], [2.555, 3.613, -3.194], [0.0, 6.323, -1.916], [0.0, 9.936, -1.916], [0.0, 2.71, -1.916], [2.555, 6.323, -1.916], [2.555, 9.936, -1.916], [2.555, 2.71, -1.916], [1.278, 9.033, -1.916], [1.278, 1.807, -1.916], [1.278, 5.42, -1.916], [3.832, 9.033, -1.916], [3.832, 1.807, -1.916], [3.832, 5.42, -1.916], [1.278, 8.13, -0.639], [1.278, 0.903, -0.639], [1.278, 4.517, -0.639], [3.832, 8.13, -0.639], [3.832, 0.903, -0.639], [3.832, 4.517, -0.639], [2.555, 0.0, -0.639], [2.555, 3.613, -0.639], [2.555, 7.227, -0.639], [5.11, 0.0, -0.639], [5.11, 3.613, -0.639], [5.11, 7.227, -0.639], [2.555, 9.936, 0.639], [2.555, 2.71, 0.639], [2.555, 6.323, 0.639], [0.0, 9.936, 0.639], [0.0, 2.71, 0.639], [0.0, 6.323, 0.639], [3.832, 1.807, 0.639], [3.832, 5.42, 0.639], [3.832, 9.033, 0.639], [1.278, 1.807, 0.639], [1.278, 5.42, 0.639], [1.278, 9.033, 0.639], [3.832, 0.903, 1.916], [3.832, 4.517, 1.916], [3.832, 8.13, 1.916], [1.278, 0.903, 1.916], [1.278, 4.517, 1.916], [1.278, 8.13, 1.916], [0.0, 3.613, 1.916], [0.0, 7.227, 1.916], [0.0, 0.0, 1.916], [2.555, 3.613, 1.916], [2.555, 7.227, 1.916], [2.555, 0.0, 1.916], [0.0, 2.71, 3.194], [0.0, 6.323, 3.194], [0.0, 9.936, 3.194], [2.555, 2.71, 3.194], [2.555, 6.323, 3.194], [2.555, 9.936, 3.194], [1.278, 5.42, 3.194], [1.278, 9.033, 3.194], [1.278, 1.807, 3.194], [3.832, 5.42, 3.194], [3.832, 9.033, 3.194], [3.832, 1.807, 3.194], [1.276, 0.899, 4.462], [3.834, 0.905, 4.47], [2.558, 0.001, 4.462], [1.277, 4.512, 4.464], [-0.0, 0.001, 4.459], [3.833, 8.128, 4.469], [0.002, 7.228, 4.461], [-0.002, 3.615, 4.461], [3.829, 4.514, 4.466], [2.557, 7.228, 4.462], [1.278, 8.127, 4.465], [2.555, 3.611, 4.464], [2.551, 2.702, 5.747], [1.279, 1.794, 5.734], [3.832, 5.418, 5.734], [2.554, 9.931, 5.747], [3.832, 1.806, 5.736], [3.835, 9.033, 5.734], [5.11, 9.933, 5.74], [2.553, 6.319, 5.745], [5.111, 6.318, 5.744], [1.279, 5.416, 5.73], [0.003, 2.699, 5.738], [1.277, 9.027, 5.736], [0.003, 3.604, 6.98], [2.55, 3.612, 6.985], [2.553, -0.007, 6.99], [-0.0, 7.22, 6.996], [2.559, 7.22, 7.0], [0.001, -0.008, 6.995], [1.277, 8.115, 7.017], [3.834, 4.507, 7.023], [1.273, 4.507, 7.011], [1.279, 0.888, 7.019], [3.829, 0.892, 7.021], [3.834, 8.127, 7.021], [3.834, 1.797, 8.301], [3.831, 5.429, 8.311], [3.835, 9.041, 8.316], [0.003, 2.657, 8.318], [2.553, 9.909, 8.324], [5.108, 9.918, 8.32], [2.554, 2.664, 8.316], [2.553, 6.29, 8.332], [0.003, 6.286, 8.332], [1.282, 5.406, 8.32], [1.277, 1.778, 8.317], [1.272, 9.022, 8.322], [0.018, 3.753, 9.334], [2.545, 3.752, 9.35], [2.537, 0.155, 9.358], [0.009, 7.383, 9.364], [2.545, 7.364, 9.414], [0.008, 0.132, 9.411], [3.839, 4.432, 9.541], [3.838, 8.073, 9.552], [1.282, 4.433, 9.559], [1.271, 8.069, 9.554], [1.276, 0.837, 9.571], [3.823, 0.839, 9.586], [4.321, 9.969, 11.607], [3.452, 7.269, 11.612], [3.611, 1.847, 11.61], [4.234, 4.589, 11.658], [0.937, 1.187, 12.764], [1.846, 9.335, 12.758], [0.85, 6.63, 12.77], [1.799, 3.9, 12.784], [4.928, 3.066, 12.976], [2.914, 0.359, 12.973], [2.869, 5.797, 12.986], [4.975, 8.516, 13.023], [3.549, 1.96, 14.252], [3.568, 7.38, 14.269], [4.275, 4.666, 14.268], [4.284, 10.093, 14.28], [1.008, 8.165, 15.183], [0.99, 2.733, 15.207], [1.726, 5.452, 15.189], [1.726, 0.03, 15.192], [0.305, 4.309, 16.435], [0.297, 9.744, 16.412], [2.424, 7.025, 16.423], [2.415, 1.603, 16.429], [3.446, 8.914, 16.692], [3.441, 3.483, 16.693], [4.392, 6.193, 16.683], [4.382, 0.789, 16.698], [1.014, 8.15, 17.865], [1.023, 2.724, 17.908], [1.704, 5.433, 17.881], [1.698, 0.018, 17.885], [3.438, 7.371, 19.064], [3.438, 1.947, 19.127], [4.392, 4.655, 19.081], [4.396, 10.101, 19.108], [0.306, 6.539, 19.297], [0.293, 1.154, 19.348], [2.419, 9.261, 19.3], [2.418, 3.833, 19.349], [0.974, 8.114, 20.544], [1.01, 2.683, 20.619], [1.729, 5.4, 20.572], [1.719, -0.019, 20.578]]}, "structure_relaxed_in_r2scan": {"lattice_angstrom": [[5.11, 0.0, 0.0], [0.0, 10.84, 0.0], [-1.366, 4.031, 35.625]], "species": ["Pd", "Pd", "Pd", "Pd", "B", "B", "B", "B", "Pd", "Pd", "Pd", "Pd", "Pd", "Pd", "Pd", "Pd", "N", "N", "N", "N", "N", "N", "B", "B", "B", "B", "B", "B", "N", "N", "N", "B", "B", "B", "N", "N", "B", "B", "B", "N", "N", "N", "N", "N", "N", "N", "B", "B", "B", "B", "B", "B", "B", "B", "N", "B", "B", "B", "N", "B", "N", "N", "N", "N", "B", "B", "N", "N", "N", "B", "B", "N", "N", "B", "N", "B", "N", "N", "N", "N", "N", "N", "B", "B", "B", "B", "B", "B", "N", "N", "N", "N", "N", "N", "B", "B", "B", "B", "B", "B", "N", "N", "N", "N", "N", "N", "B", "B", "B", "B", "B", "B", "N", "N", "N", "N", "N", "N", "B", "B", "B", "B", "B", "B", "N", "N", "N", "N", "N", "N", "B", "B", "B", "B", "B", "B", "N", "N", "N", "N", "N", "N", "B", "B", "B", "B", "B", "B", "N", "N", "B", "N", "B", "N", "B", "B", "N", "B", "N", "B", "N", "B", "B", "N", "B", "B", "N", "N", "N", "B", "N", "B", "B", "B", "B", "B", "B", "B", "N", "N", "N", "N", "N", "N", "B", "B", "B", "N", "N", "N", "N", "N", "N", "B", "B", "B", "B", "B", "B", "B", "B", "B", "N", "N", "N", "N", "N", "N", "Pd", "Pd", "Pd", "Pd", "Pd", "Pd", "Pd", "Pd", "B", "B", "B", "B", "Pd", "Pd", "Pd", "Pd", "Pd", "Pd", "Pd", "Pd", "B", "B", "B", "B", "Pd", "Pd", "Pd", "Pd", "Pd", "Pd", "Pd", "Pd", "Pd", "Pd", "Pd", "Pd", "B", "B", "B", "B", "Pd", "Pd", "Pd", "Pd"], "cartesian_positions_angstrom": [[4.885, 4.848, -14.172], [0.586, 2.143, -14.222], [4.952, 10.299, -14.206], [0.557, 7.588, -14.093], [4.122, 6.502, -13.083], [1.29, 3.81, -13.092], [4.271, 1.122, -12.996], [1.259, 9.254, -12.92], [3.197, 3.018, -12.718], [2.301, 0.302, -12.717], [2.19, 5.696, -12.685], [3.288, 8.394, -12.679], [0.525, 2.455, -11.611], [4.785, 5.175, -11.516], [4.945, 10.529, -11.594], [0.773, 7.92, -11.343], [2.547, 6.288, -9.562], [0.018, 6.3, -9.566], [5.088, 9.897, -9.528], [2.549, 9.881, -9.557], [2.562, 2.653, -9.543], [0.0, 2.65, -9.52], [1.269, 9.118, -9.513], [3.825, 5.564, -9.474], [3.804, 9.202, -9.364], [1.293, 5.591, -9.388], [1.291, 1.937, -9.399], [3.819, 1.968, -9.352], [3.838, 4.516, -8.335], [3.829, 8.111, -8.321], [1.279, 4.509, -8.33], [2.563, 3.628, -8.348], [2.543, 7.235, -8.339], [2.547, -0.011, -8.349], [1.276, 0.874, -8.322], [3.829, 0.885, -8.315], [5.111, 3.643, -8.333], [5.111, 7.248, -8.316], [-0.001, 0.011, -8.322], [1.268, 8.117, -8.31], [5.108, 6.322, -7.017], [2.552, 9.932, -7.019], [2.553, 6.318, -7.021], [5.107, 2.714, -7.024], [5.11, 9.933, -7.02], [2.552, 2.712, -7.018], [1.278, 9.029, -7.018], [3.831, 5.421, -7.019], [3.828, 9.037, -7.002], [1.278, 5.423, -7.003], [1.275, 1.81, -7.016], [3.828, 1.812, -7.005], [2.553, 7.217, -5.749], [-0.005, -0.005, -5.751], [1.279, 8.123, -5.743], [2.546, -0.006, -5.752], [2.56, 3.607, -5.747], [-0.001, 7.228, -5.743], [3.828, 8.125, -5.74], [0.004, 3.61, -5.75], [1.282, 4.511, -5.74], [3.826, 0.898, -5.747], [3.836, 4.511, -5.745], [1.271, 0.901, -5.749], [1.276, 9.031, -4.471], [1.28, 5.424, -4.467], [0.002, 6.322, -4.467], [5.109, 9.937, -4.469], [2.56, 6.322, -4.465], [3.834, 1.804, -4.471], [3.836, 5.42, -4.47], [2.558, 2.707, -4.464], [0.0, 2.71, -4.468], [1.279, 1.807, -4.471], [2.55, 9.938, -4.468], [3.829, 9.037, -4.467], [3.832, 4.517, -3.194], [3.832, 8.13, -3.194], [3.832, 0.903, -3.194], [1.278, 4.517, -3.194], [1.278, 8.13, -3.194], [1.278, 0.903, -3.194], [0.0, 7.227, -3.194], [0.0, 0.0, -3.194], [0.0, 3.613, -3.194], [2.555, 7.227, -3.194], [2.555, 0.0, -3.194], [2.555, 3.613, -3.194], [0.0, 6.323, -1.916], [0.0, 9.936, -1.916], [0.0, 2.71, -1.916], [2.555, 6.323, -1.916], [2.555, 9.936, -1.916], [2.555, 2.71, -1.916], [1.278, 9.033, -1.916], [1.278, 1.807, -1.916], [1.278, 5.42, -1.916], [3.832, 9.033, -1.916], [3.832, 1.807, -1.916], [3.832, 5.42, -1.916], [1.278, 8.13, -0.639], [1.278, 0.903, -0.639], [1.278, 4.517, -0.639], [3.832, 8.13, -0.639], [3.832, 0.903, -0.639], [3.832, 4.517, -0.639], [2.555, 0.0, -0.639], [2.555, 3.613, -0.639], [2.555, 7.227, -0.639], [5.11, 0.0, -0.639], [5.11, 3.613, -0.639], [5.11, 7.227, -0.639], [2.555, 9.936, 0.639], [2.555, 2.71, 0.639], [2.555, 6.323, 0.639], [0.0, 9.936, 0.639], [0.0, 2.71, 0.639], [0.0, 6.323, 0.639], [3.832, 1.807, 0.639], [3.832, 5.42, 0.639], [3.832, 9.033, 0.639], [1.278, 1.807, 0.639], [1.278, 5.42, 0.639], [1.278, 9.033, 0.639], [3.832, 0.903, 1.916], [3.832, 4.517, 1.916], [3.832, 8.13, 1.916], [1.278, 0.903, 1.916], [1.278, 4.517, 1.916], [1.278, 8.13, 1.916], [0.0, 3.613, 1.916], [0.0, 7.227, 1.916], [0.0, 0.0, 1.916], [2.555, 3.613, 1.916], [2.555, 7.227, 1.916], [2.555, 0.0, 1.916], [0.0, 2.71, 3.194], [0.0, 6.323, 3.194], [0.0, 9.936, 3.194], [2.555, 2.71, 3.194], [2.555, 6.323, 3.194], [2.555, 9.936, 3.194], [1.278, 5.42, 3.194], [1.278, 9.033, 3.194], [1.278, 1.807, 3.194], [3.832, 5.42, 3.194], [3.832, 9.033, 3.194], [3.832, 1.807, 3.194], [1.278, 0.902, 4.466], [3.835, 0.904, 4.469], [2.556, 0.002, 4.466], [1.276, 4.515, 4.467], [0.001, -0.002, 4.471], [3.828, 8.132, 4.472], [-0.003, 7.229, 4.469], [-0.003, 3.616, 4.467], [3.832, 4.522, 4.473], [2.553, 7.225, 4.472], [1.277, 8.13, 4.468], [2.556, 3.616, 4.468], [2.552, 2.709, 5.746], [1.274, 1.805, 5.743], [3.831, 5.428, 5.75], [2.549, 9.939, 5.744], [3.833, 1.811, 5.744], [3.829, 9.038, 5.746], [5.11, 9.934, 5.747], [2.552, 6.327, 5.756], [5.112, 6.327, 5.752], [1.278, 5.42, 5.746], [0.0, 2.715, 5.749], [1.276, 9.029, 5.75], [-0.003, 3.629, 7.007], [2.55, 3.626, 7.004], [2.548, 0.014, 7.001], [0.002, 7.243, 7.015], [2.554, 7.238, 7.029], [-0.002, 0.002, 7.018], [1.278, 8.136, 7.023], [3.828, 4.531, 7.025], [1.276, 4.526, 7.021], [1.27, 0.908, 7.014], [3.831, 0.908, 7.014], [3.83, 8.14, 7.021], [3.824, 1.814, 8.319], [3.83, 5.459, 8.336], [3.832, 9.064, 8.322], [-0.005, 2.678, 8.316], [2.548, 9.928, 8.311], [5.103, 9.932, 8.313], [2.549, 2.692, 8.314], [2.556, 6.324, 8.34], [-0.001, 6.324, 8.335], [1.281, 5.44, 8.356], [1.27, 1.796, 8.348], [1.267, 9.043, 8.347], [0.013, 3.755, 9.363], [2.544, 3.759, 9.376], [2.527, 0.166, 9.362], [0.014, 7.408, 9.402], [2.548, 7.381, 9.477], [-0.005, 0.097, 9.495], [3.836, 4.457, 9.514], [3.849, 8.127, 9.554], [1.28, 4.447, 9.542], [1.27, 8.104, 9.562], [1.27, 0.842, 9.565], [3.808, 0.862, 9.552], [4.394, 9.845, 11.431], [3.456, 7.103, 11.512], [3.635, 1.755, 11.575], [4.258, 4.489, 11.618], [0.948, 1.096, 12.712], [1.917, 9.265, 12.683], [0.882, 6.562, 12.71], [1.8, 3.809, 12.75], [4.95, 2.982, 12.969], [2.898, 0.322, 12.963], [2.867, 5.698, 13.015], [5.074, 8.458, 13.003], [3.536, 1.962, 14.198], [3.585, 7.371, 14.169], [4.325, 4.652, 14.221], [4.343, 10.095, 14.128], [1.017, 8.146, 15.106], [0.987, 2.69, 15.154], [1.783, 5.426, 15.12], [1.785, -0.007, 15.131], [0.334, 4.304, 16.386], [0.347, 9.73, 16.363], [2.467, 7.023, 16.349], [2.438, 1.591, 16.39], [3.492, 8.915, 16.592], [3.467, 3.47, 16.62], [4.428, 6.199, 16.608], [4.417, 0.764, 16.602], [1.068, 8.138, 17.791], [1.051, 2.717, 17.842], [1.739, 5.424, 17.806], [1.722, 0.008, 17.823], [3.473, 7.376, 19.012], [3.478, 1.936, 19.038], [4.42, 4.659, 19.001], [4.42, 10.083, 19.049], [0.343, 6.541, 19.208], [0.324, 1.136, 19.28], [2.451, 9.258, 19.242], [2.451, 3.827, 19.272], [0.977, 8.137, 20.476], [1.007, 2.71, 20.535], [1.775, 5.43, 20.495], [1.756, -0.004, 20.514]]}}, {"contact_face": "(100)", "contact_strains_percent": [6.8, -4.9], "area_angstrom2": 55.4, "formula": "B112N96Pd44", "electron_barrier_eV": 2.36, "hole_barrier_eV": 3.43, "interface_energy_J_per_m2": 3.7, "rough_electron_barriers_at_the_semiconductors_upper_and_lower_faces_from_the_field_in_its_middle_eV": [2.2, 2.51], "k_mesh": [4, 4, 1], "largest_force_eV_per_angstrom": 0.337, "relaxation_settled": true, "thickest_mixed_layer_angstrom": 0.0, "contact_atoms": 60, "contact_atoms_over_3.6_angstrom_from_the_semiconductors": 44, "structure_from_the_learned_potential": {"lattice_angstrom": [[0.0, 7.227, 0.0], [-7.665, 0.0, 0.0], [1.82, -1.054, 35.801]], "species": ["Pd", "Pd", "Pd", "Pd", "B", "B", "B", "B", "Pd", "Pd", "Pd", "Pd", "Pd", "Pd", "Pd", "Pd", "N", "N", "N", "N", "N", "N", "B", "B", "B", "B", "B", "B", "B", "N", "N", "N", "N", "B", "N", "B", "N", "B", "B", "B", "N", "N", "N", "N", "N", "N", "B", "B", "B", "B", "B", "B", "B", "B", "N", "N", "N", "B", "N", "B", "B", "B", "N", "N", "N", "B", "N", "N", "B", "N", "N", "N", "B", "B", "B", "B", "N", "N", "N", "N", "N", "N", "B", "B", "B", "B", "B", "B", "N", "N", "N", "N", "N", "N", "B", "B", "B", "B", "B", "B", "N", "N", "N", "N", "N", "N", "B", "B", "B", "B", "B", "B", "N", "N", "N", "N", "N", "N", "B", "B", "B", "B", "B", "B", "N", "N", "N", "N", "N", "N", "B", "B", "B", "B", "B", "B", "N", "N", "N", "N", "N", "N", "B", "B", "B", "B", "B", "B", "B", "B", "B", "N", "B", "N", "N", "N", "B", "B", "N", "N", "B", "N", "B", "N", "B", "B", "N", "B", "N", "B", "N", "N", "B", "B", "B", "B", "B", "B", "N", "N", "N", "N", "N", "N", "B", "B", "B", "B", "N", "B", "N", "N", "N", "N", "B", "N", "B", "B", "B", "B", "B", "B", "N", "N", "N", "N", "N", "N", "Pd", "Pd", "Pd", "Pd", "Pd", "Pd", "Pd", "Pd", "B", "B", "B", "B", "Pd", "Pd", "Pd", "Pd", "Pd", "Pd", "Pd", "Pd", "B", "B", "B", "B", "Pd", "Pd", "Pd", "Pd", "Pd", "Pd", "Pd", "Pd", "Pd", "Pd", "Pd", "Pd", "B", "B", "B", "B", "Pd", "Pd", "Pd", "Pd"], "cartesian_positions_angstrom": [[-5.397, 6.195, -14.285], [-1.546, 2.578, -14.255], [-4.076, 3.846, -14.169], [-0.286, 0.183, -14.159], [-2.068, 4.329, -13.27], [-6.002, 0.644, -13.236], [-5.894, 4.401, -13.135], [-2.015, 0.867, -13.013], [-4.026, 1.451, -12.708], [-0.149, 5.089, -12.64], [-6.87, 2.389, -12.668], [-2.938, 6.041, -12.608], [-2.093, 3.066, -11.679], [-5.606, 6.631, -11.668], [-4.82, 3.904, -11.497], [-0.856, 0.436, -11.389], [-5.091, 2.642, -9.588], [-2.547, 6.242, -9.575], [-7.644, 2.644, -9.567], [-2.536, 2.613, -9.561], [-0.013, 6.26, -9.568], [-5.114, 6.257, -9.55], [-1.236, 1.884, -9.449], [-3.822, 5.563, -9.383], [-6.384, 1.972, -9.37], [-3.823, 1.952, -9.355], [-6.398, 5.572, -9.353], [-1.282, 5.57, -9.34], [0.006, 3.587, -8.325], [-1.271, 4.472, -8.327], [-3.829, 0.865, -8.333], [-6.386, 0.879, -8.33], [-3.826, 4.482, -8.325], [-2.544, 3.597, -8.322], [-6.386, 4.479, -8.324], [-2.547, -0.018, -8.323], [-1.274, 0.861, -8.306], [-5.102, 3.61, -8.306], [-5.114, 0.003, -8.307], [-0.001, -0.008, -8.297], [-5.107, 2.703, -7.02], [0.0, 2.69, -7.019], [-7.659, 6.308, -7.014], [-2.556, 2.698, -7.025], [-5.113, 6.312, -7.024], [-2.552, 6.31, -7.024], [-1.279, 1.791, -6.994], [-3.83, 5.417, -6.995], [-1.274, 5.411, -6.991], [-6.384, 1.802, -6.994], [-6.387, 5.408, -6.99], [-3.83, 1.8, -6.993], [-0.003, 3.602, -5.734], [-5.109, 3.612, -5.729], [-1.28, 4.511, -5.746], [-1.28, 0.888, -5.745], [-3.836, 4.513, -5.753], [0.002, -0.004, -5.731], [-3.84, 0.9, -5.752], [-2.562, -0.002, -5.735], [-2.559, 3.61, -5.732], [-5.11, -0.008, -5.732], [-6.391, 4.505, -5.748], [-6.385, 0.896, -5.753], [-0.006, 2.712, -4.464], [-1.281, 1.806, -4.464], [-2.56, 6.328, -4.468], [-5.116, 2.708, -4.468], [-1.282, 5.424, -4.456], [-0.004, 6.325, -4.468], [-2.56, 2.71, -4.466], [-5.114, 6.322, -4.464], [-3.836, 1.807, -4.462], [-3.834, 5.421, -4.463], [-6.392, 5.42, -4.462], [-6.394, 1.806, -4.463], [-1.278, 4.517, -3.194], [-1.278, 0.903, -3.194], [-6.387, 4.517, -3.194], [-6.387, 0.903, -3.194], [-3.832, 4.517, -3.194], [-3.832, 0.903, -3.194], [0.0, 0.0, -3.194], [0.0, 3.613, -3.194], [-5.11, 0.0, -3.194], [-5.11, 3.613, -3.194], [-2.555, 0.0, -3.194], [-2.555, 3.613, -3.194], [0.0, 6.323, -1.916], [0.0, 2.71, -1.916], [-5.11, 6.323, -1.916], [-5.11, 2.71, -1.916], [-2.555, 6.323, -1.916], [-2.555, 2.71, -1.916], [-6.387, 1.807, -1.916], [-6.387, 5.42, -1.916], [-3.832, 1.807, -1.916], [-3.832, 5.42, -1.916], [-1.278, 1.807, -1.916], [-1.278, 5.42, -1.916], [-6.387, 0.903, -0.639], [-6.387, 4.517, -0.639], [-3.832, 0.903, -0.639], [-3.832, 4.517, -0.639], [-1.278, 0.903, -0.639], [-1.278, 4.517, -0.639], [-5.11, 3.613, -0.639], [-5.11, 7.227, -0.639], [-2.555, 3.613, -0.639], [-2.555, 7.227, -0.639], [0.0, 3.613, -0.639], [0.0, 7.227, -0.639], [-5.11, 2.71, 0.639], [-5.11, 6.323, 0.639], [-2.555, 2.71, 0.639], [-2.555, 6.323, 0.639], [-7.665, 2.71, 0.639], [-7.665, 6.323, 0.639], [-3.832, 5.42, 0.639], [-3.832, 1.807, 0.639], [-1.278, 5.42, 0.639], [-1.278, 1.807, 0.639], [-6.387, 5.42, 0.639], [-6.387, 1.807, 0.639], [-3.832, 4.517, 1.916], [-3.832, 0.903, 1.916], [-1.278, 4.517, 1.916], [-1.278, 0.903, 1.916], [-6.387, 4.517, 1.916], [-6.387, 0.903, 1.916], [-2.555, 0.0, 1.916], [-2.555, 3.613, 1.916], [0.0, 0.0, 1.916], [0.0, 3.613, 1.916], [-5.11, 0.0, 1.916], [-5.11, 3.613, 1.916], [-2.555, 6.323, 3.194], [-2.555, 2.71, 3.194], [0.0, 6.323, 3.194], [0.0, 2.71, 3.194], [-5.11, 6.323, 3.194], [-5.11, 2.71, 3.194], [-1.278, 1.807, 3.194], [-1.278, 5.42, 3.194], [-6.387, 1.807, 3.194], [-6.387, 5.42, 3.194], [-3.832, 1.807, 3.194], [-3.832, 5.42, 3.194], [-5.111, 3.617, 4.457], [0.002, 3.61, 4.46], [-2.553, 0.002, 4.46], [-6.382, 0.907, 4.467], [-5.109, -0.005, 4.462], [-3.834, 0.902, 4.464], [-6.391, 4.517, 4.469], [-1.275, 4.514, 4.468], [-7.66, 0.005, 4.455], [-2.554, 3.616, 4.459], [-3.832, 4.518, 4.47], [-1.277, 0.906, 4.469], [-6.389, 5.419, 5.734], [-5.112, 2.698, 5.739], [-1.275, 5.422, 5.73], [-2.559, 6.313, 5.744], [-6.388, 1.799, 5.735], [-1.28, 1.804, 5.734], [-5.11, 6.315, 5.751], [-3.832, 1.801, 5.73], [-0.002, 2.699, 5.746], [-3.835, 5.416, 5.737], [-0.001, 6.321, 5.739], [-2.556, 2.704, 5.744], [-5.108, 3.6, 6.98], [-7.666, -0.009, 6.979], [-2.558, -0.009, 6.987], [0.003, 3.599, 6.989], [-2.559, 3.605, 6.989], [-5.114, -0.014, 6.995], [-6.387, 4.496, 7.016], [-6.39, 0.885, 7.018], [-1.278, 0.891, 7.024], [-1.276, 4.499, 7.014], [-3.838, 0.88, 7.008], [-3.835, 4.501, 7.023], [-6.386, 1.791, 8.313], [-1.282, 5.416, 8.311], [-1.281, 1.799, 8.316], [-6.391, 5.396, 8.32], [-0.001, 2.667, 8.322], [-3.841, 5.412, 8.313], [-5.11, 2.666, 8.32], [-0.003, 6.282, 8.318], [-5.118, 6.273, 8.315], [-2.561, 2.669, 8.322], [-3.831, 1.783, 8.31], [-2.557, 6.287, 8.329], [-7.658, 0.145, 9.336], [-5.127, 3.759, 9.342], [-2.561, 0.159, 9.36], [-7.661, 3.759, 9.352], [-2.558, 3.749, 9.355], [-5.103, 0.126, 9.379], [-6.39, 0.827, 9.545], [-1.281, 4.441, 9.552], [-3.828, 0.834, 9.554], [-6.394, 4.429, 9.565], [-3.844, 4.435, 9.583], [-1.266, 0.821, 9.59], [-5.421, 0.613, 11.645], [-1.538, 4.287, 11.731], [-0.722, 1.567, 11.68], [-4.236, 5.171, 11.7], [-3.335, 2.255, 12.78], [-6.174, 3.18, 12.746], [-7.121, 5.886, 12.791], [-2.292, 6.81, 12.837], [-4.233, 7.528, 13.242], [-0.298, 0.426, 13.312], [-0.375, 3.949, 13.328], [-4.246, 3.979, 13.341], [-2.235, 4.474, 14.336], [-6.042, 0.894, 14.329], [-4.749, 5.731, 14.305], [-0.901, 2.113, 14.33], [-4.673, 3.14, 15.309], [-0.828, 6.742, 15.296], [-7.161, 4.358, 15.251], [-3.337, 0.749, 15.249], [-1.504, 0.962, 16.64], [-5.312, 4.588, 16.683], [-5.051, 1.252, 16.43], [-1.22, 4.86, 16.428], [-7.175, 1.81, 16.794], [-3.324, 5.44, 16.752], [-2.131, 2.943, 16.737], [-5.957, 6.566, 16.714], [-1.033, 6.551, 17.994], [-4.87, 2.927, 17.996], [-7.246, 4.334, 17.938], [-3.419, 0.706, 17.953], [-6.169, 0.693, 19.188], [-2.335, 4.311, 19.156], [-1.146, 1.83, 19.159], [-4.964, 5.461, 19.117], [-3.241, 2.416, 19.54], [-7.077, 6.029, 19.544], [-6.812, 2.67, 19.25], [-2.956, 6.291, 19.316], [-1.149, 6.499, 20.706], [-4.977, 2.895, 20.696], [-3.65, 0.523, 20.637], [-7.471, 4.124, 20.608]]}, "structure_relaxed_in_r2scan": {"lattice_angstrom": [[0.0, 7.227, 0.0], [-7.665, 0.0, 0.0], [1.78, -1.219, 35.698]], "species": ["Pd", "Pd", "Pd", "Pd", "B", "B", "B", "B", "Pd", "Pd", "Pd", "Pd", "Pd", "Pd", "Pd", "Pd", "N", "N", "N", "N", "N", "N", "B", "B", "B", "B", "B", "B", "B", "N", "N", "N", "N", "B", "N", "B", "N", "B", "B", "B", "N", "N", "N", "N", "N", "N", "B", "B", "B", "B", "B", "B", "B", "B", "N", "N", "N", "B", "N", "B", "B", "B", "N", "N", "N", "B", "N", "N", "B", "N", "N", "N", "B", "B", "B", "B", "N", "N", "N", "N", "N", "N", "B", "B", "B", "B", "B", "B", "N", "N", "N", "N", "N", "N", "B", "B", "B", "B", "B", "B", "N", "N", "N", "N", "N", "N", "B", "B", "B", "B", "B", "B", "N", "N", "N", "N", "N", "N", "B", "B", "B", "B", "B", "B", "N", "N", "N", "N", "N", "N", "B", "B", "B", "B", "B", "B", "N", "N", "N", "N", "N", "N", "B", "B", "B", "B", "B", "B", "B", "B", "B", "N", "B", "N", "N", "N", "B", "B", "N", "N", "B", "N", "B", "N", "B", "B", "N", "B", "N", "B", "N", "N", "B", "B", "B", "B", "B", "B", "N", "N", "N", "N", "N", "N", "B", "B", "B", "B", "N", "B", "N", "N", "N", "N", "B", "N", "B", "B", "B", "B", "B", "B", "N", "N", "N", "N", "N", "N", "Pd", "Pd", "Pd", "Pd", "Pd", "Pd", "Pd", "Pd", "B", "B", "B", "B", "Pd", "Pd", "Pd", "Pd", "Pd", "Pd", "Pd", "Pd", "B", "B", "B", "B", "Pd", "Pd", "Pd", "Pd", "Pd", "Pd", "Pd", "Pd", "Pd", "Pd", "Pd", "Pd", "B", "B", "B", "B", "Pd", "Pd", "Pd", "Pd"], "cartesian_positions_angstrom": [[-5.427, 6.316, -14.216], [-1.588, 2.695, -14.193], [-4.047, 4.02, -14.099], [-0.236, 0.385, -14.103], [-2.036, 4.462, -13.212], [-5.978, 0.808, -13.184], [-5.868, 4.512, -13.087], [-2.06, 0.925, -13.05], [-4.009, 1.616, -12.66], [-0.109, 5.252, -12.62], [-6.845, 2.559, -12.576], [-2.941, 6.175, -12.568], [-2.094, 3.242, -11.602], [-5.628, 6.833, -11.588], [-4.767, 4.108, -11.352], [-0.914, 0.561, -11.341], [-5.09, 2.655, -9.569], [-2.563, 6.244, -9.581], [-7.645, 2.666, -9.545], [-2.544, 2.636, -9.549], [-0.026, 6.267, -9.564], [-5.142, 6.278, -9.527], [-1.244, 1.866, -9.514], [-3.858, 5.503, -9.501], [-6.392, 1.976, -9.392], [-3.82, 1.955, -9.367], [-6.405, 5.556, -9.394], [-1.299, 5.564, -9.382], [0.003, 3.607, -8.342], [-1.278, 4.488, -8.328], [-3.83, 0.874, -8.329], [-6.383, 0.889, -8.328], [-3.836, 4.486, -8.314], [-2.549, 3.607, -8.337], [-6.386, 4.498, -8.309], [-2.548, -0.019, -8.355], [-1.273, 0.869, -8.304], [-5.106, 3.613, -8.318], [-5.113, 0.01, -8.334], [-0.007, 0.0, -8.322], [-5.106, 2.7, -7.013], [0.003, 2.7, -7.017], [-7.664, 6.317, -7.014], [-2.555, 2.7, -7.023], [-5.111, 6.326, -7.029], [-2.558, 6.309, -7.024], [-1.276, 1.799, -7.02], [-3.836, 5.418, -7.024], [-1.278, 5.415, -7.012], [-6.389, 1.806, -7.011], [-6.386, 5.427, -7.002], [-3.826, 1.802, -7.01], [-0.001, 3.603, -5.753], [-5.113, 3.606, -5.747], [-1.279, 4.504, -5.749], [-1.274, 0.891, -5.743], [-3.837, 4.507, -5.749], [0.002, -0.011, -5.742], [-3.83, 0.893, -5.748], [-2.55, -0.012, -5.756], [-2.558, 3.604, -5.754], [-5.108, -0.013, -5.752], [-6.388, 4.508, -5.746], [-6.386, 0.894, -5.748], [-0.004, 2.709, -4.467], [-1.281, 1.804, -4.473], [-2.553, 6.326, -4.467], [-5.111, 2.709, -4.466], [-1.28, 5.416, -4.474], [0.0, 6.317, -4.461], [-2.558, 2.71, -4.468], [-5.103, 6.322, -4.465], [-3.834, 1.805, -4.471], [-3.826, 5.418, -4.474], [-6.383, 5.419, -4.472], [-6.39, 1.805, -4.473], [-1.278, 4.517, -3.194], [-1.278, 0.903, -3.194], [-6.387, 4.517, -3.194], [-6.387, 0.903, -3.194], [-3.832, 4.517, -3.194], [-3.832, 0.903, -3.194], [0.0, 0.0, -3.194], [0.0, 3.613, -3.194], [-5.11, 0.0, -3.194], [-5.11, 3.613, -3.194], [-2.555, 0.0, -3.194], [-2.555, 3.613, -3.194], [0.0, 6.323, -1.916], [0.0, 2.71, -1.916], [-5.11, 6.323, -1.916], [-5.11, 2.71, -1.916], [-2.555, 6.323, -1.916], [-2.555, 2.71, -1.916], [-6.387, 1.807, -1.916], [-6.387, 5.42, -1.916], [-3.832, 1.807, -1.916], [-3.832, 5.42, -1.916], [-1.278, 1.807, -1.916], [-1.278, 5.42, -1.916], [-6.387, 0.903, -0.639], [-6.387, 4.517, -0.639], [-3.832, 0.903, -0.639], [-3.832, 4.517, -0.639], [-1.278, 0.903, -0.639], [-1.278, 4.517, -0.639], [-5.11, 3.613, -0.639], [-5.11, 7.227, -0.639], [-2.555, 3.613, -0.639], [-2.555, 7.227, -0.639], [0.0, 3.613, -0.639], [0.0, 7.227, -0.639], [-5.11, 2.71, 0.639], [-5.11, 6.323, 0.639], [-2.555, 2.71, 0.639], [-2.555, 6.323, 0.639], [-7.665, 2.71, 0.639], [-7.665, 6.323, 0.639], [-3.832, 5.42, 0.639], [-3.832, 1.807, 0.639], [-1.278, 5.42, 0.639], [-1.278, 1.807, 0.639], [-6.387, 5.42, 0.639], [-6.387, 1.807, 0.639], [-3.832, 4.517, 1.916], [-3.832, 0.903, 1.916], [-1.278, 4.517, 1.916], [-1.278, 0.903, 1.916], [-6.387, 4.517, 1.916], [-6.387, 0.903, 1.916], [-2.555, 0.0, 1.916], [-2.555, 3.613, 1.916], [0.0, 0.0, 1.916], [0.0, 3.613, 1.916], [-5.11, 0.0, 1.916], [-5.11, 3.613, 1.916], [-2.555, 6.323, 3.194], [-2.555, 2.71, 3.194], [0.0, 6.323, 3.194], [0.0, 2.71, 3.194], [-5.11, 6.323, 3.194], [-5.11, 2.71, 3.194], [-1.278, 1.807, 3.194], [-1.278, 5.42, 3.194], [-6.387, 1.807, 3.194], [-6.387, 5.42, 3.194], [-3.832, 1.807, 3.194], [-3.832, 5.42, 3.194], [-5.108, 3.618, 4.466], [0.002, 3.617, 4.465], [-2.558, 0.005, 4.464], [-6.392, 0.907, 4.474], [-5.113, 0.004, 4.467], [-3.835, 0.908, 4.473], [-6.387, 4.521, 4.473], [-1.276, 4.521, 4.474], [-7.67, 0.004, 4.465], [-2.551, 3.612, 4.47], [-3.826, 4.519, 4.475], [-1.282, 0.91, 4.475], [-6.385, 5.43, 5.746], [-5.114, 2.716, 5.749], [-1.28, 5.429, 5.748], [-2.559, 6.331, 5.749], [-6.391, 1.813, 5.749], [-1.276, 1.816, 5.749], [-5.111, 6.334, 5.753], [-3.837, 1.812, 5.748], [-0.001, 2.724, 5.754], [-3.838, 5.428, 5.749], [-0.0, 6.332, 5.75], [-2.556, 2.713, 5.756], [-5.116, 3.63, 7.004], [-7.662, 0.019, 7.007], [-2.559, 0.019, 7.007], [-0.003, 3.64, 7.012], [-2.559, 3.628, 7.018], [-5.11, 0.015, 7.023], [-6.388, 4.533, 7.015], [-6.389, 0.915, 7.021], [-1.277, 0.916, 7.025], [-1.286, 4.535, 7.025], [-3.832, 0.914, 7.016], [-3.836, 4.525, 7.023], [-6.384, 1.827, 8.34], [-1.281, 5.455, 8.338], [-1.283, 1.832, 8.334], [-6.384, 5.438, 8.343], [-0.006, 2.701, 8.322], [-3.839, 5.441, 8.333], [-5.112, 2.705, 8.322], [-0.0, 6.32, 8.323], [-5.107, 6.312, 8.327], [-2.561, 2.705, 8.331], [-3.835, 1.819, 8.345], [-2.557, 6.325, 8.333], [-7.653, 0.17, 9.364], [-5.133, 3.789, 9.36], [-2.569, 0.193, 9.374], [-7.663, 3.78, 9.381], [-2.551, 3.745, 9.441], [-5.094, 0.126, 9.466], [-6.387, 0.862, 9.535], [-1.277, 4.482, 9.527], [-3.821, 0.878, 9.549], [-6.399, 4.469, 9.551], [-3.848, 4.465, 9.55], [-1.269, 0.851, 9.561], [-5.546, 0.385, 11.625], [-1.668, 4.117, 11.646], [-0.799, 1.403, 11.689], [-4.359, 4.99, 11.684], [-3.443, 2.074, 12.765], [-6.289, 2.966, 12.797], [-7.218, 5.676, 12.781], [-2.407, 6.628, 12.827], [-4.33, 7.372, 13.268], [-0.432, 0.219, 13.306], [-0.49, 3.762, 13.315], [-4.354, 3.797, 13.328], [-2.345, 4.24, 14.292], [-6.176, 0.64, 14.322], [-4.801, 5.557, 14.302], [-0.964, 1.932, 14.337], [-4.842, 2.95, 15.259], [-1.009, 6.55, 15.246], [-7.269, 4.239, 15.231], [-3.45, 0.628, 15.224], [-1.582, 0.857, 16.553], [-5.389, 4.481, 16.586], [-5.161, 1.104, 16.443], [-1.319, 4.703, 16.446], [-7.258, 1.715, 16.779], [-3.395, 5.342, 16.717], [-2.268, 2.808, 16.722], [-6.082, 6.427, 16.71], [-1.086, 6.461, 17.944], [-4.926, 2.835, 17.954], [-7.324, 4.205, 17.924], [-3.505, 0.574, 17.931], [-6.176, 0.61, 19.147], [-2.334, 4.231, 19.124], [-1.212, 1.705, 19.131], [-5.012, 5.337, 19.088], [-3.276, 2.352, 19.464], [-7.109, 5.954, 19.451], [-6.875, 2.552, 19.285], [-3.008, 6.183, 19.325], [-1.165, 6.403, 20.661], [-4.999, 2.796, 20.666], [-3.602, 0.492, 20.623], [-7.412, 4.096, 20.602]]}}], "notes_on_the_results": {"notes": ["the search could add or remove atoms at the chemical potentials given, as if from a reservoir, and the interface energy includes what that gained; had the two crystals been their only source, with pure elements left over, the same cells would give 3.85 J/m², or less if those elements reacted in turn"]}, "run_times": ["structure search with the learned potential PET-MAD, 2 runs (252 atoms): 1,063 to 1,115 s each on 16 vCPUs (Intel Xeon).", "r²SCAN relaxation in our DFT code, 2 runs (252 atoms): 887 to 2,042 s each on 16 vCPUs (AMD EPYC, Intel Xeon).", "r²SCAN single point in our DFT code (252 atoms): 2,112 s on 16 vCPUs (AMD EPYC).", "r²SCAN single point in our DFT code (252 atoms): 309 s on 16 vCPUs (Intel Xeon)."]}